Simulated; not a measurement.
{"formula": "Y2RuCu3Ga4", "space_group": "P-4m2", "property": "electric field gradients and quadrupole couplings", "method": {"name": "r²SCAN", "program": "dft", "known_error": "In our tests on 74 crystals, 83 quadrupole couplings of various elements lay typically 10% from the measured ones, and within 25% four times in five, though small ones can be far off."}, "caution": "Some of these results are doubtful; see the notes after them.", "values": {"sites": null}, "structure": {"cell": {"a": 4.045, "c": 10.33}, "sites": [["Y", "2g", 0, 0.5, 0.2536], ["Ru", "1a", 0, 0, 0], ["Cu", "1b", 0.5, 0.5, 0], ["Cu", "2g", 0, 0.5, 0.6342], ["Ga", "1c", 0.5, 0.5, 0.5], ["Ga", "1d", 0, 0, 0.5], ["Ga", "2g", 0, 0.5, 0.8654]], "relaxed_in": "r²SCAN", "starting_structure": "a calculated one from the Alexandria database"}, "ground_state": {"method": "r²SCAN", "program": "dft", "energy_above_hull_meV_per_atom": 15, "magnetic_order": "none"}, "notes_on_the_results": {"notes": ["The gradients are for atoms at rest. Vzz is the tensor's principal value of largest size, in 10²¹ V/m², and η its asymmetry. C_Q is the size of eQVzz/h, for ⁶³Cu, which has spin 3/2 and Q = −220 mb (Stone, IAEA, INDC(NDS)-0833, 2021). A site's number counts its element's sites in the structure's order. None is given as a value, since a gradient at Cu didn't settle.", "At Cu1, Vzz = +2.56 along c and η = 0, so ⁶³Cu has C_Q = 13.6 MHz and its NQR line at 6.82 MHz.", "The gradient at Cu2 didn't settle, since its Vzz of about +0.12 changes by 0.06 on a coarser mesh of k-points.", "By Löwdin's projections, Cu1's d orbitals hold 9.67 electrons, and dxy + dx²−y² − (dxz + dyz)/2 − dz² is −0.02, with z along the axis of Vzz. These counts move charge from anions to cations, so they compare only between sites with like neighbours, and to about 0.03 electron. A positive imbalance makes Vzz more positive, but uneven p orbitals, which aren't counted, often outweigh it.", "Vzz at other sites: Y −1.30, Ru −2.78, Ga1 −4.33, Ga2 −5.24, Ga3 +5.34.", "At another element's site that isn't called unsure, a coarser mesh of k-points may change the gradient by up to a quarter, or by 0.04 × 10²¹ V/m² where it is small."]}, "run_times": {"this_property": ["r²SCAN single point with electric field gradients, 2 runs (10 atoms): 26 s (1,152 k-points) and 31 s (2,312 k-points) on 16 vCPUs (AMD EPYC).", "r²SCAN single point (10 atoms, 576 k-points): 57 s on 4 vCPUs (AMD EPYC).", "Together these used 19 vCPU-minutes."]}}